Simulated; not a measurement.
{"material": "amorphous SiO₂/largely crystalline HfO₂ with an oxide layer of 75% Zr and 25% Pm", "family": "dipole layers between amorphous silica and largely crystalline hafnia", "design": {"dopant": "Zr", "codopant": "Pm", "share": 25}, "added_cations_1e14_per_cm2": {"Pm": 1.81, "Zr": 5.44}, "method": "Learned potentials made this structure. NEP89 quenched the two films, and PET-MAD relaxed them, and then, with every mass set to 25 u, melted the middle of the stack at 5000 K, held it at 3200 K for 4.5 ps, cooled it to 1400 K in 9 ps and then to 100 K, and relaxed it. r²SCAN in our DFT code at 500 eV (PAW, Γ point, dipole correction) then relaxed it for up to 12 steps, towards 0.12 eV/Å. Atoms tagged 0 stayed where the potentials put them, and those tagged 2 moved as one body. The undoped stacks' and crystalline oxides' values were calculated beforehand in our DFT code, with the same PAW files. A threshold shift is the vacuum step of a blank, which is the same stack with a layer of HfO₂, less this stack's. The learned potential is poor for open 4f shells, so it melted La in place of Pm, and only the DFT relaxation tells the two apart. There Pm is trivalent, with its 4f electrons held in the core, so their levels are left out of the gap.", "check_against_measurements": "This method missed its check: for six elements, differences between mean shifts were 0.32 V off, where 0.25 was allowed and predicting no change gives 0.44. That supports a large change's direction, and not its size. The other quantities are unchecked. No measured shift was compared for Pm. No measured shift was compared for Zr.", "limits": "There is no silicon channel, gate metal or fixed charge, and the layer was put at the interface by hand. The potentials have no explicit long-range electrostatics. PET-MAD's energies favour large dipoles more than r²SCAN's do, so it probably exaggerates differences between layers. The slab's free faces can set its gap. The melt's height is fixed by an assumed volume for each oxide, which the added thickness mostly repeats.", "note": "This is one small glass. Its step scatters from glass to glass by 0.6 to 1.2 V, depending on the layer, so only the mean of many is a prediction. A state's shares are as our DFT code divides it among the atoms, and another division would give other shares.", "caution": "Some of these results are doubtful; see the notes after them.", "zero_of_the_shifts": "The blank only adds HfO₂ to HfO₂, which should shift nothing, yet its vacuum step lies 0.26 ± 0.05 V from that of the stack with no layer, for an unknown cause. So the zero of these shifts is unsure by about that much, and those from the blank were mostly more negative than the measured ones. This layer's mean shift is negative from the blank and positive from the stack with no layer, so the calculation doesn't show which way it moves a threshold.", "threshold_shift_of_all_cells_V": {"mean": -0.224, "standard_error": 0.069, "cells": 126, "mean_from_the_stack_with_no_layer": 0.037}, "r2SCAN": {"vacuum_step_hafnia_less_silica_eV": -1.396, "slab_gap_eV": 4.477, "highest_filled_state_shares": {"Si": 0.0, "O": 0.95, "Hf": 0.04, "Pm": 0.0, "Zr": 0.0}, "lowest_empty_state_shares": {"Si": 0.0, "O": 0.4, "Hf": 0.43, "Pm": 0.01, "Zr": 0.16}, "threshold_shift_V": -0.908, "largest_force_left_eV_per_angstrom": 0.103, "dopants": {"Pm": {"effective_coordination_number": 6.54, "oxygen_bond_angstrom": 2.417, "share_of_its_oxygens_on_Si": 0.53, "share_of_its_oxygens_on_Hf": 0.4}, "Zr": {"effective_coordination_number": 5.06, "oxygen_bond_angstrom": 2.07, "share_of_its_oxygens_on_Si": 0.54, "share_of_its_oxygens_on_Hf": 0.39}}, "Si_O_Si_bridges": 39, "oxygens_on_one_Si": 18, "O_O_bonds": 0}, "structure_from_the_learned_potentials": {"cell_angstrom": [10.5, 10.5, 29.0], "elements": "Si O Si Si Si O O Si O O Si O O O O O Si O Si O O O O Si O Si Si O O O O Si O O O Si Si Si O O O Si Si Si Si O Si O O O O O O Si O O Si O O O O O O O O O Si O O Si O O Hf Hf O O O O Hf O Hf O O O O O O O Hf O O O O Hf Hf O O O Hf Hf O O Hf Hf O O O Hf O O O O O O O Hf Hf O Hf O O O O O O O O Hf O Hf O Hf Hf O O Hf O Hf O Hf O Hf Hf O O O O Pm O Zr Zr O O O Zr O O Zr Zr O O O Zr O O O Pm", "tags": "00010100000110000111010101100011010000111011011010101100001101001110101121222121112211121121222212212221221122112221221111221112121121122122111111111111111111111111111", "positions_angstrom": [[4.517, 4.554, 6.1], [3.075, 4.313, 6.794], [4.161, 9.939, 6.118], [5.473, 8.626, 11.368], [8.043, 7.101, 6.183], [4.336, 0.831, 10.139], [4.951, 3.144, 5.444], [3.866, 0.668, 8.598], [1.1, 3.578, 8.46], [8.564, 9.489, 8.549], [5.426, 1.963, 6.461], [9.773, 9.515, 13.694], [0.052, 3.074, 13.833], [9.339, 2.092, 8.189], [1.422, 2.11, 6.353], [8.844, 5.83, 5.587], [1.598, 0.598, 6.934], [3.843, 8.654, 11.108], [0.97, 2.702, 15.101], [6.554, 8.899, 10.148], [9.036, 8.365, 6.245], [5.107, 4.712, 11.826], [6.899, 2.22, 7.026], [8.374, 5.249, 16.427], [2.257, 0.732, 8.412], [6.092, 5.765, 11.138], [7.954, 9.794, 10.035], [7.51, 6.721, 7.681], [4.508, 1.939, 7.815], [8.569, 0.456, 6.292], [1.282, 9.661, 11.866], [10.21, 10.024, 12.2], [5.689, 4.797, 7.207], [0.83, 6.834, 14.152], [2.621, 10.382, 5.898], [6.006, 6.187, 7.98], [9.541, 4.578, 6.302], [8.461, 1.982, 6.807], [1.82, 7.151, 11.803], [5.762, 6.006, 9.566], [9.137, 9.368, 11.121], [9.264, 9.726, 7.082], [1.166, 6.027, 12.789], [4.141, 9.114, 14.849], [1.624, 3.633, 6.907], [9.733, 3.778, 10.354], [9.354, 2.211, 13.195], [5.227, 0.574, 5.646], [5.923, 7.185, 11.96], [0.638, 4.596, 6.043], [10.128, 5.572, 12.258], [5.017, 7.252, 7.259], [8.471, 1.459, 14.322], [2.516, 8.587, 12.1], [9.304, 4.631, 7.936], [4.519, 5.859, 5.109], [5.155, 7.275, 5.632], [0.322, 10.137, 7.126], [0.312, 8.654, 16.39], [7.443, 0.798, 10.452], [6.736, 7.377, 5.248], [7.241, 6.265, 15.849], [4.384, 8.617, 5.211], [4.37, 9.854, 7.757], [5.743, 9.873, 12.388], [7.708, 5.451, 11.239], [9.024, 4.571, 11.566], [8.979, 3.137, 5.785], [5.301, 8.017, 14.98], [10.008, 3.449, 8.821], [2.235, 4.843, 12.915], [8.44, 3.366, 12.502], [3.737, 2.774, 22.37], [1.837, 6.38, 19.696], [8.981, 1.363, 21.885], [3.74, 1.401, 23.845], [1.99, 3.891, 22.068], [3.75, 10.475, 19.963], [0.239, 2.777, 22.366], [7.294, 2.444, 20.288], [5.61, 0.97, 19.785], [8.163, 8.87, 15.848], [5.486, 1.363, 21.884], [3.735, 6.661, 23.816], [1.256, 5.563, 17.83], [0.203, 7.778, 20.169], [7.454, 10.482, 19.614], [1.992, 9.148, 22.056], [5.436, 6.424, 19.677], [9.699, 5.823, 15.705], [7.238, 4.222, 23.889], [0.101, 5.238, 19.974], [3.734, 4.219, 23.891], [0.241, 8.031, 22.337], [5.486, 5.369, 23.454], [8.986, 3.888, 22.074], [2.135, 0.08, 17.999], [3.744, 9.457, 23.875], [8.991, 0.107, 23.462], [0.227, 9.055, 18.444], [5.486, 3.889, 22.079], [0.24, 4.222, 23.883], [7.241, 8.028, 22.341], [3.976, 3.527, 18.443], [0.237, 6.661, 23.808], [5.483, 6.616, 21.862], [3.91, 2.477, 20.178], [8.841, 6.566, 19.765], [5.495, 9.146, 22.059], [1.99, 6.621, 21.858], [0.339, 0.004, 19.922], [5.227, 7.541, 17.934], [7.235, 1.403, 23.846], [0.242, 9.459, 23.875], [0.24, 1.402, 23.836], [9.125, 1.19, 19.762], [3.742, 8.029, 22.338], [7.235, 6.662, 23.817], [7.292, 3.727, 18.621], [3.791, 7.768, 20.155], [9.043, 2.682, 18.415], [3.928, 2.213, 16.801], [8.982, 6.618, 21.859], [7.244, 9.458, 23.88], [8.786, 5.273, 18.04], [5.495, 4.946, 17.922], [5.453, 10.135, 18.124], [1.989, 5.369, 23.447], [7.149, 5.208, 19.963], [7.235, 2.775, 22.372], [0.283, 2.511, 20.239], [7.4, 9.488, 17.777], [8.988, 5.369, 23.449], [1.978, 7.888, 18.278], [7.088, 7.691, 20.199], [5.493, 0.107, 23.463], [1.994, 1.365, 21.883], [0.256, 3.842, 18.429], [8.99, 9.146, 22.057], [1.993, 0.107, 23.461], [7.419, 0.604, 16.534], [2.033, 1.222, 19.781], [3.739, 9.043, 18.463], [4.437, 0.239, 14.86], [5.764, 2.411, 18.339], [2.541, 2.649, 14.644], [5.191, 2.278, 13.008], [6.125, 2.102, 15.496], [9.406, 0.028, 17.805], [5.734, 1.117, 11.484], [3.975, 3.932, 13.38], [3.102, 8.796, 13.612], [2.033, 2.851, 18.504], [3.566, 5.235, 19.589], [2.807, 0.793, 16.1], [7.654, 3.783, 16.417], [0.496, 3.486, 16.399], [9.303, 0.016, 15.646], [1.243, 6.832, 16.204], [10.002, 1.14, 12.157], [3.278, 9.174, 16.267], [0.776, 1.06, 15.484], [5.124, 6.305, 16.133], [4.999, 4.557, 14.899], [8.898, 8.062, 18.382], [3.157, 6.364, 15.966], [8.755, 7.408, 14.241]]}, "structure_after_r2SCAN": {"cell_angstrom": [10.5, 10.5, 29.0], "elements": "Si O Si Si Si O O Si O O Si O O O O O Si O Si O O O O Si O Si Si O O O O Si O O O Si Si Si O O O Si Si Si Si O Si O O O O O O Si O O Si O O O O O O O O O Si O O Si O O Hf Hf O O O O Hf O Hf O O O O O O O Hf O O O O Hf Hf O O O Hf Hf O O Hf Hf O O O Hf O O O O O O O Hf Hf O Hf O O O O O O O O Hf O Hf O Hf Hf O O Hf O Hf O Hf O Hf Hf O O O O Pm O Zr Zr O O O Zr O O Zr Zr O O O Zr O O O Pm", "tags": "00010100000110000111010101100011010000111011011010101100001101001110101121222121112211121121222212212221221122112221221111221112121121122122111111111111111111111111111", "positions_angstrom": [[4.517, 4.554, 6.1], [3.075, 4.313, 6.794], [4.161, 9.939, 6.118], [5.456, 8.341, 11.238], [8.043, 7.101, 6.183], [4.335, 0.746, 10.134], [4.951, 3.144, 5.444], [3.866, 0.668, 8.598], [1.1, 3.578, 8.46], [8.564, 9.489, 8.549], [5.426, 1.963, 6.461], [9.876, 9.17, 13.565], [0.093, 2.649, 13.686], [9.339, 2.092, 8.189], [1.422, 2.11, 6.353], [8.844, 5.83, 5.587], [1.598, 0.598, 6.934], [3.849, 8.364, 10.861], [1.061, 2.199, 14.885], [6.587, 8.646, 10.076], [9.036, 8.365, 6.245], [5.157, 4.391, 11.741], [6.899, 2.22, 7.026], [8.63, 4.681, 16.162], [2.257, 0.732, 8.412], [6.091, 5.524, 11.105], [7.975, 9.558, 10.044], [7.51, 6.721, 7.681], [4.508, 1.939, 7.815], [8.569, 0.456, 6.292], [1.326, 9.295, 11.713], [10.266, 9.676, 12.069], [5.689, 4.797, 7.207], [1.129, 6.466, 14.039], [2.621, 10.382, 5.898], [6.006, 6.187, 7.98], [9.541, 4.578, 6.302], [8.461, 1.982, 6.807], [1.873, 6.772, 11.604], [5.785, 5.877, 9.544], [9.168, 9.013, 11.036], [9.264, 9.726, 7.082], [1.281, 5.667, 12.646], [4.262, 8.639, 14.623], [1.624, 3.633, 6.907], [9.787, 3.692, 10.36], [9.364, 1.854, 13.015], [5.227, 0.574, 5.646], [5.842, 6.923, 11.905], [0.638, 4.596, 6.043], [10.134, 5.344, 12.322], [5.017, 7.252, 7.259], [8.433, 1.083, 14.096], [2.564, 8.222, 11.89], [9.304, 4.631, 7.936], [4.519, 5.859, 5.109], [5.155, 7.275, 5.632], [0.322, 10.137, 7.126], [0.354, 7.914, 16.147], [7.498, 0.54, 10.534], [6.736, 7.377, 5.248], [7.568, 5.778, 15.58], [4.384, 8.617, 5.211], [4.37, 9.854, 7.757], [5.672, 9.572, 12.279], [7.708, 5.234, 11.254], [9.021, 4.37, 11.593], [8.979, 3.137, 5.785], [5.431, 7.554, 14.77], [10.008, 3.449, 8.821], [2.284, 4.432, 12.735], [8.471, 3.073, 12.41], [3.897, 2.186, 22.106], [2.027, 5.83, 19.457], [9.14, 0.775, 21.62], [3.899, 0.814, 23.58], [2.15, 3.304, 21.803], [3.875, 9.914, 19.717], [0.398, 2.189, 22.101], [7.429, 1.889, 20.014], [5.733, 0.465, 19.508], [8.252, 8.496, 15.65], [5.645, 0.775, 21.62], [3.895, 6.073, 23.551], [1.595, 4.902, 17.639], [0.364, 7.22, 19.886], [7.564, 9.946, 19.341], [2.152, 8.56, 21.792], [5.633, 5.895, 19.418], [10.025, 5.177, 15.516], [7.397, 3.634, 23.624], [0.278, 4.695, 19.732], [3.894, 3.631, 23.626], [0.4, 7.444, 22.072], [5.645, 4.782, 23.189], [9.146, 3.301, 21.809], [2.268, -0.472, 17.734], [3.903, 8.87, 23.61], [9.15, -0.481, 23.197], [0.324, 8.486, 18.155], [5.645, 3.302, 21.814], [0.399, 3.634, 23.618], [7.4, 7.44, 22.076], [4.102, 3.034, 18.2], [0.396, 6.074, 23.544], [5.643, 6.029, 21.598], [4.08, 1.926, 19.908], [9.008, 6.019, 19.505], [5.654, 8.558, 21.794], [2.15, 6.033, 21.593], [0.474, -0.57, 19.655], [5.523, 7.106, 17.69], [7.394, 0.816, 23.581], [0.402, 8.871, 23.61], [0.399, 0.815, 23.571], [9.256, 0.615, 19.492], [3.901, 7.441, 22.073], [7.394, 6.074, 23.552], [7.455, 3.197, 18.364], [3.949, 7.215, 19.867], [9.194, 2.138, 18.18], [4.055, 1.759, 16.515], [9.141, 6.03, 21.594], [7.404, 8.871, 23.615], [8.982, 4.731, 17.79], [5.677, 4.48, 17.695], [5.529, 9.678, 17.85], [2.149, 4.782, 23.182], [7.339, 4.662, 19.716], [7.395, 2.188, 22.107], [0.429, 1.935, 19.983], [7.455, 8.957, 17.519], [9.147, 4.782, 23.184], [2.12, 7.322, 18.002], [7.253, 7.14, 19.962], [5.652, -0.48, 23.198], [2.153, 0.777, 21.618], [0.423, 3.27, 18.239], [9.15, 8.559, 21.792], [2.153, -0.48, 23.196], [7.487, 0.19, 16.38], [2.164, 0.636, 19.525], [3.885, 8.518, 18.2], [4.562, -0.235, 14.701], [5.888, 1.939, 18.066], [2.626, 2.208, 14.421], [5.272, 1.935, 13.038], [6.183, 1.694, 15.342], [9.548, -0.493, 17.551], [5.764, 0.842, 11.471], [4.052, 3.569, 13.298], [3.229, 8.367, 13.373], [2.198, 2.27, 18.282], [3.766, 4.692, 19.396], [2.919, 0.314, 15.874], [7.82, 3.262, 16.166], [0.625, 2.901, 16.235], [9.281, -0.305, 15.439], [1.549, 6.229, 16.071], [10.04, 0.79, 11.986], [3.363, 8.638, 16.016], [0.873, 0.555, 15.223], [5.426, 5.84, 15.9], [5.217, 4.062, 14.776], [8.995, 7.542, 18.149], [3.445, 5.786, 15.774], [9.298, 7.017, 14.356]]}, "notes_on_the_results": {"known_limit": "Where our DFT code holds a lanthanide's 4f shell in the core, it uses pslibrary's PAW files with an added f projector. That projector was set by agreement with VASP, so a repeat in VASP isn't wholly independent. "}, "run_times": ["melt and quench of 2 cells with the learned potential PET-MAD, 64 runs (167 atoms): 2,367 to 5,759 s each on 4 vCPUs (AMD EPYC, Intel Xeon).", "r²SCAN relaxation in our DFT code, 127 runs (167 atoms): 127 to 958 s each on 16 vCPUs (AMD EPYC, Intel Xeon).", "HSE06 single point in our DFT code, 4 runs (167 atoms): 510 to 1,216 s each on 16 vCPUs (AMD EPYC, Intel Xeon)."]}